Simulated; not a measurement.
{"material": "amorphous Tb₂O₃ on GaN", "family": "amorphous insulators on GaN and silicon carbide", "design": {"channel": "GaN", "host": "Tb", "guest": null, "share": 0.5, "nitrogen": 0}, "what": "band alignment of amorphous Tb₂O₃ on GaN(0001)", "method": "The line-up is the mean of 10 stacks in r²SCAN, and the insulator's edges are the median of 6 vibrating cells in dielectric-dependent PBE0. All were quenched with the learned potential PET-MAD. The channel's edges are HSE06's, with spin–orbit coupling. The code is our DFT code, but for the channel's lattice and spin–orbit shift and the permittivity, which are VASP's. The interfaces are abrupt, with no interlayer. A stack has a gap if r²SCAN gives it over 0.3 eV at its one k-point. The others are averaged in, and the barriers are unsound if they are the majority. The optical permittivity is from r²SCAN in VASP.", "check_against_measurements": {"summary": "Barriers for holes were compared with 18 photoemission values from three groups, mostly of simple oxides on GaN. A change of insulator within one group's values was 0.63 eV off, against 1.03 eV for predicting no change, but among the metal oxides alone it was hardly better than predicting no change. Barriers for electrons failed the same check (1.6 eV off, no better than no change), and oxynitrides, the interface's own dipole and the other properties are unchecked.", "properties": {"barrier for holes": {"bar": "missed, with an error in a change of 0.63 eV, where 0.5 was allowed and predicting no change gives 1.03", "least_change_taken_as_resolved": "0.65 eV"}}, "failed": {"barrier for electrons": "an error in a change of 1.63 eV, against a bar of 0.50 and 1.60 for predicting no change"}}, "known_limit": "Against 12 measured cases on GaN and SiC, ten of this method's conduction edges were within about 0.8 eV, as often high as low. MgO's was about 3 eV too low, and that of an oxide of Al and Ti 1.5 eV too high. So a change in the barrier for electrons between insulators was no better than predicting none. Where our DFT code holds a lanthanide's 4f shell in the core, it uses pslibrary's PAW files with an added f projector. That projector was set by agreement with VASP, so a repeat in VASP isn't wholly independent.", "caveats": ["The learned potential treated Tb as Y. DFT has Tb with its 4f shell in the core, so the edges leave out any 4f levels.", "By our own rule, a cell is partly crystallised if its cations' strongest Bragg peak is over half a perfect crystal's. Glassy ones have 0.15 to 0.4 of it, and some lie between.", "The hybrid's gaps of these glasses can miss those of real films by about 2 eV either way. Silica's is 9.9 eV against a measured 8.9 (Afanas'ev and Stesmans, 2000), and MgO's barriers on GaN are 2.3 eV for holes and 0.1 for electrons, against a measured 1.2 and 2.8 (Supardan and colleagues, 2019)."], "percent_of_stacks_with_a_gap": 100.0, "channel_gap_ev": 3.154, "values": {"electron_barrier_ev": 0.916, "hole_barrier_ev": 1.09, "insulator_gap_ev": 5.16, "density_g_cm3": 7.695, "optical_permittivity": 3.812}, "standard_errors_of_sampling": {"electron_barrier_ev": 0.122, "hole_barrier_ev": 0.092, "insulator_gap_ev": 0.106, "density_g_cm3": 0.06, "optical_permittivity": 0.028}, "partly_crystallised_but_counted_with_the_rest": {"stacks": "4 of 10", "cells_of_the_glass": "3 of 6"}, "definitions": "The barrier for holes is the channel's valence edge less the insulator's, and that for electrons is the insulator's conduction edge less the channel's. By our own rule, the glass's valence edge passes over one filled level for every 20 anions, which in oxides usually puts it 0.2 to 0.7 eV under the highest, and with nitrogen can put it further. Its conduction edge passes over up to as many empty levels that are spread over fewer than ten atoms.", "run_times": ["r²SCAN and HSE06 on the channel's crystal in our DFT code (4 atoms): 11 s on 16 vCPUs (Intel Xeon).", "melt, quench and vibrations of the glass with PET-MAD, 6 runs (95 atoms): 2,027 to 2,539 s each on 4 vCPUs (AMD EPYC).", "r²SCAN relaxation of the glass in our DFT code, 6 runs (95 atoms): 109 to 561 s each on 16 vCPUs (AMD EPYC, Intel Xeon).", "levels of the glass in our DFT code, once with HSE06 and twice with dielectric-dependent PBE0, 6 runs (95 atoms): 208 to 405 s each on 16 vCPUs (AMD EPYC).", "melt and quench of the insulator on the channel with PET-MAD, 10 runs (277 atoms): 827 to 2,164 s each on 16 vCPUs (AMD EPYC, Intel Xeon).", "r²SCAN relaxation of the stack in our DFT code, 10 runs (367 atoms): 367 to 754 s each on 16 vCPUs (AMD EPYC, Intel Xeon)."]}